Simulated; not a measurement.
{"material": "amorphous SiO₂/largely crystalline HfO₂ with an oxide layer of 50% La and 50% Th", "family": "dipole layers between amorphous silica and largely crystalline hafnia", "design": {"dopant": "Th", "codopant": "La", "share": 50}, "added_cations_1e14_per_cm2": {"La": 3.63, "Th": 3.63}, "method": "Learned potentials made this structure. NEP89 quenched the two films, and PET-MAD relaxed them, and then, with every mass set to 25 u, melted the middle of the stack at 5000 K, held it at 3200 K for 4.5 ps, cooled it to 1400 K in 9 ps and then to 100 K, and relaxed it. r²SCAN at 500 eV (PAW, Γ point, dipole correction) then relaxed it for up to 12 steps, towards 0.12 eV/Å. Atoms tagged 0 stayed where the potentials put them, and those tagged 2 moved as one body. The undoped stacks' and crystalline oxides' values were calculated beforehand in the DFT code, with the same PAW files. A threshold shift is the vacuum step of a blank, which is the same stack with a layer of HfO₂, less this stack's.", "check_against_measurements": "This method missed its check: for six elements, differences between mean shifts were 0.32 V off, where 0.25 was allowed and predicting no change gives 0.44. That supports a large change's direction, and not its size. The other quantities are unchecked. No measured shift was compared for Th.", "limits": "There is no silicon channel, gate metal or fixed charge, and the layer was put at the interface by hand. The potentials have no explicit long-range electrostatics. PET-MAD's energies favour large dipoles more than r²SCAN's do, so it probably exaggerates differences between layers. The slab's free faces can set its gap. The melt's height is fixed by an assumed volume for each oxide, which the added thickness mostly repeats.", "note": "This is one small glass. Its step scatters from glass to glass by 0.6 to 1.2 V, depending on the layer, so only the mean of many is a prediction. A state's shares are as the DFT code divides it among the atoms, and another division would give other shares.", "zero_of_the_shifts": "The blank only adds HfO₂ to HfO₂, which should shift nothing, yet its vacuum step lies 0.26 ± 0.05 V from that of the stack with no layer, for an unknown cause. So the zero of these shifts is unsure by about that much, and those from the blank were mostly more negative than the measured ones.", "threshold_shift_of_all_cells_V": {"mean": -0.472, "standard_error": 0.069, "cells": 128, "mean_from_the_stack_with_no_layer": -0.207}, "r2SCAN": {"vacuum_step_hafnia_less_silica_eV": 0.205, "slab_gap_eV": 3.658, "highest_filled_state_shares": {"O": 0.95, "Si": 0.0, "Hf": 0.05, "La": 0.0, "Th": 0.0}, "lowest_empty_state_shares": {"O": 0.52, "Si": 0.11, "Hf": 0.02, "La": 0.05, "Th": 0.3}, "threshold_shift_V": -1.797, "largest_force_left_eV_per_angstrom": 0.111, "dopants": {"La": {"effective_coordination_number": 5.14, "oxygen_bond_angstrom": 2.429, "share_of_its_oxygens_on_Si": 0.43, "share_of_its_oxygens_on_Hf": 0.61}, "Th": {"effective_coordination_number": 5.44, "oxygen_bond_angstrom": 2.33, "share_of_its_oxygens_on_Si": 0.43, "share_of_its_oxygens_on_Hf": 0.52}}, "Si_O_Si_bridges": 42, "oxygens_on_one_Si": 12, "O_O_bonds": 0}, "structure_from_the_learned_potentials": {"cell_angstrom": [10.5, 10.5, 30.0], "elements": "O O O Si O O Si O O Si Si Si O O Si Si O Si O Si O Si Si Si O O Si O Si O O O Si Si O O Si O O Si O O Si O O O O O O O O O O Si O Si Si O O Si O O O O O O O O Si O O O O O O O Hf Hf Hf Hf Hf Hf O Hf O Hf O O O O Hf O Hf O O O Hf O O Hf O O O O O O Hf Hf O O O O Hf Hf O O O O O O O O O O Hf O O O O O Hf Hf Hf Hf O Hf O Hf O O O O O Hf O La O O Th O Th O O O La O O Th O Th O O La O La O", "tags": "1001000010000011101111011111001000101000010000101111001100011000011101012112222121111112122211222211221111112121212121112122212122112222121212211111111111111111111111", "positions_angstrom": [[9.592, 9.84, 13.589], [1.394, 6.51, 7.618], [8.62, 4.161, 5.361], [0.432, 6.56, 11.248], [8.257, 10.079, 8.901], [5.277, 7.773, 5.833], [3.845, 8.242, 6.401], [9.301, 0.424, 6.799], [5.152, 8.585, 10.086], [4.896, 7.31, 9.111], [1.675, 0.043, 8.987], [8.517, 4.153, 8.489], [9.757, 8.275, 7.532], [2.667, 0.768, 7.95], [8.392, 0.046, 10.475], [3.114, 2.715, 11.179], [7.267, 1.714, 14.408], [6.628, 7.547, 6.687], [4.374, 6.127, 10.098], [2.9, 10.493, 11.932], [4.021, 2.084, 10.034], [9.151, 7.494, 16.182], [4.367, 3.67, 6.404], [5.738, 9.13, 11.48], [1.617, 9.814, 12.691], [8.618, 1.669, 10.93], [7.603, 2.969, 10.787], [0.008, 7.749, 12.303], [2.022, 5.938, 6.236], [6.277, 7.185, 8.254], [8.426, 7.105, 17.581], [3.202, 4.806, 6.269], [3.911, 0.792, 6.939], [8.727, 9.536, 7.45], [6.454, 2.507, 9.804], [3.847, 7.892, 8.005], [0.034, 9.385, 12.418], [3.892, 2.138, 5.981], [4.679, 3.568, 7.993], [0.535, 7.675, 8.339], [0.061, 2.708, 6.53], [3.249, 0.79, 17.14], [7.195, 4.681, 6.031], [7.486, 8.92, 6.619], [1.434, 8.998, 8.583], [0.747, 5.16, 5.519], [10.055, 6.174, 15.794], [3.81, 9.864, 6.158], [0.026, 7.058, 9.758], [6.958, 10.208, 11.171], [6.433, 7.976, 12.342], [3.023, 1.578, 12.391], [7.202, 4.192, 7.569], [10.064, 4.243, 6.181], [7.906, 7.649, 15.11], [3.562, 5.75, 11.51], [5.148, 2.332, 8.922], [7.341, 6.294, 5.97], [0.371, 0.977, 8.785], [7.071, 3.236, 13.95], [2.381, 10.493, 10.414], [2.702, 7.331, 5.646], [9.688, 4.899, 7.632], [8.979, 2.593, 8.606], [5.714, 4.137, 5.553], [1.994, 6.157, 11.244], [1.594, 2.958, 10.73], [8.22, 4.347, 10.08], [9.943, 1.676, 7.654], [4.037, 6.276, 12.936], [5.21, 1.019, 7.935], [4.389, 9.855, 12.18], [10.075, 0.839, 24.639], [1.003, 9.399, 18.779], [8.908, 1.156, 17.598], [1.325, 3.232, 22.623], [3.078, 4.65, 23.104], [1.325, 1.987, 24.211], [8.331, 7.232, 24.214], [1.839, 2.262, 17.229], [6.577, 4.651, 23.104], [8.168, 3.298, 20.484], [6.611, 9.733, 21.075], [8.183, 8.364, 20.488], [0.144, 3.489, 16.816], [4.963, 8.759, 20.312], [4.229, 7.534, 18.743], [8.337, 8.481, 22.632], [3.723, 4.118, 11.672], [1.327, 5.76, 22.824], [10.078, 9.896, 23.117], [1.329, 8.481, 22.631], [1.638, 3.157, 20.456], [9.821, 7.192, 20.328], [10.081, 8.528, 24.593], [3.077, 8.53, 24.587], [8.326, 1.985, 24.209], [3.075, 3.282, 24.579], [3.111, 4.576, 20.981], [10.176, 4.261, 15.165], [10.076, 3.281, 24.584], [4.826, 0.511, 22.82], [6.562, 7.471, 19.795], [8.085, 4.288, 18.659], [6.24, 2.241, 17.083], [1.669, 6.714, 19.391], [3.198, 5.795, 18.51], [6.329, 4.097, 17.716], [4.828, 5.764, 22.816], [5.493, 9.906, 18.721], [6.574, 3.281, 24.575], [3.26, 2.015, 20.49], [3.075, 9.898, 23.113], [7.066, 0.737, 18.506], [3.082, 6.087, 24.632], [1.156, 4.366, 13.813], [8.329, 0.508, 22.825], [10.098, 4.112, 20.732], [8.316, 9.568, 18.917], [10.124, 9.745, 20.965], [3.076, 0.841, 24.635], [9.919, 2.415, 14.091], [1.324, 0.509, 22.826], [4.824, 3.238, 22.62], [6.576, 9.899, 23.112], [8.621, 1.435, 20.097], [6.578, 6.088, 24.631], [0.797, 0.779, 16.306], [8.332, 3.232, 22.623], [8.329, 5.761, 22.82], [10.037, 0.319, 19.118], [4.768, 3.272, 20.56], [4.825, 1.987, 24.205], [4.83, 7.234, 24.21], [10.077, 6.086, 24.636], [10.078, 4.647, 23.108], [0.918, 1.774, 19.12], [1.328, 7.233, 24.215], [6.553, 4.385, 21.08], [6.579, 8.53, 24.584], [3.038, 9.226, 20.894], [4.828, 8.486, 22.628], [6.574, 0.841, 24.633], [1.176, 8.346, 20.475], [4.474, 8.983, 16.013], [7.926, 6.61, 13.171], [9.798, 9.909, 11.028], [5.564, 3.702, 14.261], [3.793, 5.013, 14.933], [6.955, 10.199, 16.545], [9.132, 0.47, 15.483], [4.736, 4.426, 18.841], [10.08, 8.811, 16.207], [7.342, 3.474, 12.287], [5.058, 0.883, 15.644], [3.13, 3.227, 15.96], [8.141, 4.401, 14.499], [6.097, 8.079, 17.233], [1.922, 4.087, 18.648], [0.063, 3.215, 12.209], [9.958, 5.388, 11.802], [5.659, 5.558, 16.514], [2.165, 9.283, 16.774], [6.311, 2.318, 19.63], [10.134, 5.577, 18.634], [2.797, 6.152, 16.625]]}, "structure_after_r2SCAN": {"cell_angstrom": [10.5, 10.5, 30.0], "elements": "O O O Si O O Si O O Si Si Si O O Si Si O Si O Si O Si Si Si O O Si O Si O O O Si Si O O Si O O Si O O Si O O O O O O O O O O Si O Si Si O O Si O O O O O O O O Si O O O O O O O Hf Hf Hf Hf Hf Hf O Hf O Hf O O O O Hf O Hf O O O Hf O O Hf O O O O O O Hf Hf O O O O Hf Hf O O O O O O O O O O Hf O O O O O Hf Hf Hf Hf O Hf O Hf O O O O O Hf O La O O Th O Th O O O La O O Th O Th O O La O La O", "tags": "1001000010000011101111011111001000101000010000101111001100011000011101012112222121111112122211222211221111112121212121112122212122112222121212211111111111111111111111", "positions_angstrom": [[9.538, 9.861, 13.576], [1.394, 6.51, 7.618], [8.62, 4.161, 5.361], [0.422, 6.619, 11.231], [8.257, 10.079, 8.901], [5.277, 7.773, 5.833], [3.845, 8.242, 6.401], [9.301, 0.424, 6.799], [5.175, 8.563, 10.101], [4.896, 7.31, 9.111], [1.675, 0.043, 8.987], [8.517, 4.153, 8.489], [9.757, 8.275, 7.532], [2.667, 0.768, 7.95], [8.38, 0.073, 10.476], [3.115, 2.764, 11.175], [7.268, 1.948, 14.442], [6.628, 7.547, 6.687], [4.352, 6.124, 10.065], [2.904, 10.562, 11.935], [4.027, 2.11, 10.038], [9.211, 7.826, 16.154], [4.367, 3.67, 6.404], [5.724, 9.148, 11.501], [1.591, 9.981, 12.727], [8.587, 1.691, 10.934], [7.57, 2.987, 10.786], [0.132, 7.854, 12.268], [2.022, 5.938, 6.236], [6.277, 7.185, 8.254], [8.657, 7.262, 17.55], [3.202, 4.806, 6.269], [3.911, 0.792, 6.939], [8.727, 9.536, 7.45], [6.479, 2.512, 9.746], [3.847, 7.892, 8.005], [0.04, 9.483, 12.422], [3.892, 2.138, 5.981], [4.679, 3.568, 7.993], [0.535, 7.675, 8.339], [0.061, 2.708, 6.53], [3.206, 1.2, 17.223], [7.195, 4.681, 6.031], [7.486, 8.92, 6.619], [1.434, 8.998, 8.583], [0.747, 5.16, 5.519], [9.854, 6.597, 15.23], [3.81, 9.864, 6.158], [-0.014, 7.087, 9.74], [6.948, 10.22, 11.153], [6.404, 8.054, 12.437], [3.071, 1.636, 12.386], [7.202, 4.192, 7.569], [10.064, 4.243, 6.181], [7.845, 8.224, 15.302], [3.524, 5.78, 11.476], [5.148, 2.332, 8.922], [7.341, 6.294, 5.97], [0.371, 0.977, 8.785], [7.026, 3.443, 13.916], [2.362, 10.505, 10.42], [2.702, 7.331, 5.646], [9.688, 4.899, 7.632], [8.979, 2.593, 8.606], [5.714, 4.137, 5.553], [1.953, 6.13, 11.144], [1.589, 2.975, 10.728], [8.234, 4.346, 10.076], [9.943, 1.676, 7.654], [3.944, 6.402, 12.874], [5.21, 1.019, 7.935], [4.368, 9.887, 12.145], [10.098, 1.214, 24.668], [1.039, 9.809, 18.82], [8.94, 1.519, 17.559], [1.349, 3.607, 22.653], [3.102, 5.024, 23.134], [1.349, 2.362, 24.24], [8.355, 7.606, 24.244], [1.799, 2.655, 17.227], [6.601, 5.026, 23.133], [8.181, 3.653, 20.532], [6.642, 10.112, 21.096], [8.214, 8.772, 20.511], [0.186, 4.044, 16.778], [4.992, 9.16, 20.32], [4.272, 7.953, 18.719], [8.36, 8.856, 22.661], [3.723, 4.164, 11.658], [1.351, 6.135, 22.853], [10.102, 10.271, 23.146], [1.353, 8.856, 22.66], [1.678, 3.518, 20.489], [9.859, 7.6, 20.392], [10.105, 8.903, 24.623], [3.1, 8.905, 24.616], [8.35, 2.36, 24.238], [3.099, 3.657, 24.609], [3.129, 4.959, 21.006], [10.134, 4.565, 15.069], [10.1, 3.656, 24.614], [4.85, 0.886, 22.85], [6.605, 7.877, 19.778], [8.136, 4.645, 18.728], [6.292, 2.682, 17.118], [1.725, 7.145, 19.413], [3.228, 6.203, 18.538], [6.387, 4.509, 17.786], [4.852, 6.139, 22.845], [5.528, 10.325, 18.745], [6.598, 3.656, 24.604], [3.296, 2.402, 20.507], [3.099, 10.273, 23.143], [7.1, 1.156, 18.521], [3.105, 6.462, 24.662], [1.118, 4.555, 13.746], [8.353, 0.883, 22.854], [10.118, 4.468, 20.79], [8.344, 9.913, 18.879], [10.132, 10.156, 20.979], [3.1, 1.216, 24.665], [9.882, 2.65, 14.134], [1.348, 0.884, 22.856], [4.848, 3.612, 22.65], [6.6, 10.274, 23.142], [8.603, 1.792, 20.066], [6.602, 6.462, 24.661], [0.768, 1.175, 16.298], [8.356, 3.607, 22.652], [8.353, 6.136, 22.85], [10.051, 0.696, 19.107], [4.791, 3.682, 20.591], [4.849, 2.362, 24.234], [4.854, 7.609, 24.24], [10.101, 6.461, 24.666], [10.102, 5.022, 23.138], [0.898, 2.189, 19.122], [1.352, 7.608, 24.245], [6.578, 4.771, 21.108], [6.603, 8.904, 24.614], [3.07, 9.601, 20.922], [4.852, 8.861, 22.658], [6.598, 1.216, 24.663], [1.192, 8.749, 20.513], [4.498, 9.432, 16.036], [8.145, 7.035, 13.365], [9.803, 9.957, 11.015], [5.511, 3.854, 14.279], [3.893, 5.34, 14.997], [6.963, 10.625, 16.578], [9.102, 0.695, 15.49], [4.771, 4.853, 18.871], [10.21, 9.087, 16.238], [7.213, 3.486, 12.245], [5.017, 1.355, 15.72], [3.141, 3.552, 15.949], [8.091, 4.642, 14.356], [6.144, 8.544, 17.232], [1.951, 4.484, 18.684], [0.041, 3.354, 12.213], [9.895, 5.516, 11.802], [5.736, 5.896, 16.482], [2.213, 9.652, 16.841], [6.321, 2.729, 19.647], [10.204, 5.903, 18.771], [2.834, 6.51, 16.642]]}, "run_times": ["melt and quench of 2 cells with the learned potential PET-MAD, 64 runs (166 atoms): 2,621 to 6,286 s each on 4 vCPUs (AMD EPYC, Intel Xeon).", "r²SCAN relaxation, 128 runs (166 atoms): 142 to 2,035 s each on 16 vCPUs (AMD EPYC, Intel Xeon).", "HSE06 single point, 4 runs (166 atoms): 445 to 639 s each on 16 vCPUs (AMD EPYC)."]}